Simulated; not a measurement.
{"formula": "Li3EuMnN3", "space_group": "R-3", "property": "relaxed structure and formation energy", "method": {"name": "r²SCAN", "program": "dft", "known_error": "On compounds other than oxides and halides in our tests, it missed measured formation enthalpies by 0.06 eV per atom and volumes by 1.6% on average. Its competing phases and elements may have used any of our builds. Put on one zero, their energies agreed within 0.13 meV per atom in nine of ten, but about one magnetic run in fifty ended in another state."}, "notes": ["A learned potential took the relaxation's first steps, and DFT finished it. No distortion of lower symmetry was looked for, except any that an order of spins or orbitals brings, so the crystal may be unstable against one.", "The hull is built from a list of measured and predicted phases of these elements, in the same method. Most of those were relaxed by a learned potential and then loosely by DFT, which in a few left the potential's cell as it was.", "In our tests the cohesive energies of 22 transition metals missed by 0.4 eV per atom on average, and a compound carries its elements' errors in proportion.", "Our list of phases has no other structure of this formula, so none was compared.", "r²SCAN can make the volume of a compound of divalent Eu 5% too small.", "A non-collinear magnetic order, of which none was calculated, may be lower.", "r²SCAN can choose the wrong magnetic order, or give one to a crystal that really has none."], "structure": {"cell": {"a": 5.762, "c": 18.718}, "sites": [["Li", "18f", 0.0261, 0.3924, 0.3693], ["Eu", "6c", 0, 0, 0.1611], ["Mn", "6c", 0, 0, 0.4356], ["N", "18f", 0.0058, 0.3012, 0.5883]], "relaxed_in": "r²SCAN", "before_relaxation": {"source": "a calculated one from the Open Quantum Materials Database", "space_group": "R-3", "cell": {"a": 5.754, "c": 18.682}, "sites": [["Li", "18f", 0.0249, 0.3931, 0.3698], ["Eu", "6c", 0, 0, 0.1623], ["Mn", "6c", 0, 0, 0.434], ["N", "18f", 0.0067, 0.3011, 0.5882]]}}, "values": {"formation_energy_eV_per_atom": -0.799, "energy_above_hull_meV_per_atom": 0, "cohesive_energy_eV_per_atom": 3.86, "band_gap_eV": 0.31, "gap_is_direct": false, "least_direct_gap_eV": 0.32, "density_g_per_cm3": 4.99, "volume_Å3_per_atom": 11.21, "magnetic_order": "ferrimagnetic", "kind_of_order_is_decided_in_this_method": true, "net_moment_μB_per_formula_unit": 7.0, "dimensions_of_bonding": 3, "is_polar": false, "nearest_neighbours_Å": {"Mn–N": 1.78, "Li–N": 2.03, "Eu–N": 2.53}, "neighbours": {"Li": "4 N at 2.03 to 2.21 Å [LiN₄, with angles of 88 to 120°]", "Eu": "6 N (3 at 2.53 and 3 at 2.70 Å), 6 Li (3 at 3.03 and 3 at 3.06 Å) and 3 Eu at 3.33 Å [EuN₆ octahedron, angles 82 to 101°]", "Mn": "3 N at 1.78 Å and 1 Mn at 2.41 Å [MnN₃, with angles of 114°]", "N": "1 Mn at 1.78 Å, 4 Li at 2.03 to 2.21 Å and 2 Eu at 2.53 and 2.70 Å"}, "shortest_distances_of_other_pairs_Å": {"Li–Li": 2.35, "Li–Mn": 2.52, "Eu–Mn": 3.5}, "lowest_mixture_of_other_formulas": [{"formula": "Li7MnN4", "space_group": "P-43n", "share_of_atoms": 0.643, "formation_energy_eV_per_atom": -0.674}, {"formula": "Eu8Mn3N8", "space_group": "C2/m", "share_of_atoms": 0.187, "formation_energy_eV_per_atom": -1.062, "structure_is_by_analogy": true}, {"formula": "Eu2MnN3", "space_group": "P-1", "share_of_atoms": 0.139, "formation_energy_eV_per_atom": -1.059, "structure_is_by_analogy": true}, {"formula": "Mn3N2", "space_group": "I4/mmm", "share_of_atoms": 0.031, "formation_energy_eV_per_atom": -0.585, "structure_is_from": "the Materials Project"}], "energy_above_that_mixture_meV_per_atom": -2}, "notes_on_the_results": {"notes": ["Through its 4 N, Li shares edges with 3 Li, 2 Eu and 1 Mn, and corners with 6 Li (Li–N–Li 90 to 124°), 4 Eu and 2 Mn. Through its 6 N, Eu shares edges with 6 Li and 3 Eu, and corners with 12 Li and 6 Mn. Through its 3 N, Mn shares edges with 3 Li, and corners with 6 Li and 6 Eu.", "The formation energy is relative to bcc Li, distorted bcc Eu (antiferromagnetic in r²SCAN), antiferromagnetic δ-Mn (lower in r²SCAN than its usual form) and N₂ molecules.", "The relaxed crystal is itself among the listed phases, one built by analogy with a form of Li₃SrMnN₃.", "In its magnetic order, a distortion shifts atoms by up to 0.03 Å, which is averaged out in the structure that is given. Before that averaging, half of Eu has 6 N (3 at 2.51 and 3 at 2.73 Å) and half has 6 N (3 at 2.56 and 3 at 2.67 Å).", "The band gap is indirect, from the zone-boundary point k = (0, 0.5, 1) to the zone-boundary point k = (0.5, 0, 0.5). Both edges of the gap belong to the majority spin. The least direct gap within one spin lies at the zone-boundary point k = (0.5, 0, 0.5). r²SCAN puts europium's filled 4f states too high, so the real gap may be much wider than r²SCAN's. Here k is in the reciprocal axes of the conventional cell."]}, "run_times": {"relaxation_and_ground_state": ["The learned potential PET-OMat, first guess at the structure, which DFT may not use (16 atoms): 10 s on 4 vCPUs (AMD EPYC).", "r²SCAN single point (16 atoms, 4×4×4 k-mesh, spin-polarised): 21 s on 4 vCPUs (Intel Xeon).", "r²SCAN single point, 31 runs (spin-polarised): from 5 s (16 atoms, 196 k-points, light settings) to 31 s (32 atoms, 100 k-points, light settings) on 16 vCPUs, summing to 7.4 min.", "r²SCAN relaxation, 5 runs (spin-polarised): from 11 s (16 atoms, 100 k-points, 8 steps) to 45 s (16 atoms, 245 k-points, 5 steps) on 16 vCPUs, summing to 2.1 min.", "r²SCAN single point with band energies, 2 runs (16 atoms, 242 k-points, spin-polarised): 24 s (bands at 142 k-points) and 31 s (bands at 77 k-points) on 16 vCPUs.", "Together these used 2.8 vCPU-hours."]}}